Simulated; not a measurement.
{"formula": "DyRhGe", "space_group": "Pnma", "property": "relaxed structure and formation energy", "method": {"name": "r²SCAN", "program": "our DFT code", "known_error": "On compounds of trivalent lanthanides with 4f in the core in our tests, it missed measured volumes by 1.5% and five formation enthalpies by 0.1 eV per atom on average. Its competing phases and elements may have used one too. Put on one zero, their energies agreed within 0.13 meV per atom in nine of ten, but about one magnetic run in fifty ended in another state."}, "notes": ["A learned potential took the relaxation's first steps, and DFT finished it. No distortion of lower symmetry was looked for, except any that an order of spins or orbitals brings, so the crystal may be unstable against one.", "The hull is built from a list of measured and predicted phases of these elements, in the same method. Most of those were relaxed by a learned potential and then loosely by DFT, which in a few left the potential's cell as it was.", "The states at the Fermi level are averaged over about 0.1 eV.", "The formation energy is relative to hcp Dy (taken without spin, though weak 5d moments would lower it by about 20 meV per atom), fcc Rh and diamond Ge.", "Dy is calculated as trivalent, with its 4f electrons held in the core, so their moment and levels are left out. Its PAW file is pslibrary's, regenerated with an added f projector that was set by agreement with VASP.", "Holding 4f in the core leaves false steps in formation energy from one lanthanide to the next. The energy above the hull mostly cancels these steps. A frozen 4f shell overstates the lanthanides' contraction. In our r²SCAN tests against measured cells, insulators' volumes were typically 2% too large with Pr or Nd and 1 to 2% too small with Dy to Tm, against 0.5% too large with Y, La or Lu."], "structure": {"cell": {"a": 6.914, "b": 4.294, "c": 7.5}, "sites": [["Dy", "4c", 0.001, 0.25, 0.1961], ["Rh", "4c", 0.1547, 0.25, 0.5685], ["Ge", "4c", 0.2896, 0.25, 0.8961]], "relaxed_in": "r²SCAN", "before_relaxation": {"source": "a calculated one from the Materials Project", "space_group": "Pnma", "cell": {"a": 6.912, "b": 4.299, "c": 7.505}, "sites": [["Dy", "4c", 0.0006, 0.25, 0.1959], ["Rh", "4c", 0.155, 0.25, 0.5676], ["Ge", "4c", 0.2898, 0.25, 0.895]]}}, "values": {"formation_energy_eV_per_atom": -1.068, "energy_above_hull_meV_per_atom": 0, "band_gap_eV": 0.0, "states_at_fermi_level_per_eV_per_atom": 0.4, "unenhanced_sommerfeld_coefficient_mJ_per_K2_per_mol_of_atoms": 0.95, "density_g_per_cm3": 10.08, "volume_Å3_per_atom": 18.56, "magnetic_order_without_4f_moments": "none", "dimensions_of_bonding": 3, "is_polar": false, "nearest_neighbours_Å": {"Rh–Ge": 2.54, "Dy–Rh": 2.98}, "neighbours": {"Dy": "6 Rh at 2.98 to 3.35 Å, 5 Ge (2 at 2.99, 1 at 3.01 and 2 at 3.02 Å) and 4 Dy (2 at 3.55 and 2 at 3.64 Å) [1 more Ge at 3.39 Å]", "Rh": "4 Ge (3 at 2.54 and 1 at 2.63 Å), 6 Dy at 2.98 to 3.35 Å and 2 Rh at 3.20 Å", "Ge": "4 Rh (3 at 2.54 and 1 at 2.63 Å) and 5 Dy (2 at 2.99, 1 at 3.01 and 2 at 3.02 Å) [1 more Dy at 3.39 Å]"}, "shortest_distances_of_other_pairs_Å": {"Ge–Ge": 3.94}, "lowest_mixture_of_other_formulas": [{"formula": "Dy3Rh2Ge3", "space_group": "Cmcm", "share_of_atoms": 0.381, "formation_energy_eV_per_atom": -1.043, "structure_is_from": "Alexandria"}, {"formula": "Dy4Rh4Ge3", "space_group": "C2/c", "share_of_atoms": 0.349, "formation_energy_eV_per_atom": -1.047, "structure_is_by_analogy": true}, {"formula": "Dy4Rh7Ge6", "space_group": "Im-3m", "share_of_atoms": 0.27, "formation_energy_eV_per_atom": -1.021, "structure_is_from": "the Materials Project"}], "energy_above_that_mixture_meV_per_atom": -30}, "measured": ["The measured magnetic order is antiferromagnetic, down to 1.8 K, by magnetic susceptibility, on a polycrystal (Gupta et al., arXiv:1411.4432, 2014). The calculation holds the 4f electrons of Dy in the core, and so leaves out their moments.", "The measured Néel temperature is 20.3 K, by magnetic susceptibility, on a polycrystal (Gupta et al., arXiv:1411.4432, 2014). The calculation holds the 4f electrons of Dy in the core, and so leaves out their moments.", "The measured Weiss temperature is −3 K, from a Curie–Weiss fit, on a polycrystal (Gupta et al., arXiv:1411.4432, 2014). The calculation holds the 4f electrons of Dy in the core, and so leaves out their moments.", "The measured effective moment of the f ion is 10.9 μB, from a Curie–Weiss fit, on a polycrystal (Gupta et al., arXiv:1411.4432, 2014).", "A real order can be non-collinear, or repeat over a longer distance than any of the few arrangements that are calculated."], "notes_on_the_results": {"notes": ["Learned potentials relaxed some other structures of this formula and put them higher, and DFT didn't calculate them. The nearest is in space group P-62m, and is estimated to lie about 85 meV per atom higher.", "The relaxed crystal is itself among the listed phases, one from the Materials Project, and the Materials Project or the COD lists a sample in its space group.", "No lower state came from starting with parallel or opposed spins."]}, "run_times": {"relaxation_and_ground_state": ["The learned potential PET-OMat, first guess at the structure, which DFT may not use (12 atoms): 11 s on 4 vCPUs (Intel Xeon).", "Our DFT code, r²SCAN single point, 8 runs (12 atoms): from 11 s (144 k-points, light settings) to 38 s (144 k-points, spin-polarised, light settings) on 4 vCPUs (AMD EPYC), summing to 3.0 min.", "Our DFT code, r²SCAN single point, 4 runs: from 12 s (12 atoms, 144 k-points, spin-polarised, light settings) to 36 s (24 atoms, 80 k-points, spin-polarised, light settings) on 16 vCPUs (AMD EPYC), summing to 85 s.", "Our DFT code, r²SCAN relaxation (12 atoms, 168 k-points, 5 steps): 15 s on 16 vCPUs (AMD EPYC).", "Our DFT code, r²SCAN single point with band energies (12 atoms, 224 k-points, bands at 198 k-points): 17 s on 16 vCPUs (AMD EPYC).", "Together these used 44 vCPU-minutes."]}}